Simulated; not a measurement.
{"formula": "NpZr2F11", "space_group": "Ibam", "property": "electric field gradients and quadrupole couplings", "method": {"name": "r²SCAN+U (U = 1 eV on Np)", "program": "dft", "known_error": "In our tests on 74 crystals, none a known magnet or with a U, 83 quadrupole couplings lay typically 10% from the measured ones, but small ones can be far off, and in four salts with nearly degenerate d orbitals Fe's Mössbauer splittings were mostly 1.6 to 3 times too large."}, "notes": ["The gradients are for atoms at rest. Vzz is the tensor's principal value of largest size. A coupling is the size of eQVzz/h, for the isotope's tabulated quadrupole moment Q (Stone, IAEA, INDC(NDS)-0833, 2021). A site's number counts its element's sites in the structure's order.", "Spin–orbit coupling is left out, which can move the gradients at and beside Np. In our tests it moved some heavy elements' by next to nothing, and Bi's in Bi₂Se₃ by over half.", "The remaining notes are on the crystal's structure and ground state.", "The ground state's moments on neptunium are the spins alone, without the orbital moments that spin–orbit coupling brings. The real moments on neptunium, and their order, may be quite different, or they may vanish.", "With spin–orbit coupling a gap in r²SCAN+U is usually too narrow, so it needn't be nearer the real one than the gap without.", "r²SCAN+U can choose the wrong magnetic order, or give one to a crystal that really has none."], "caution": "The crystal's structure or ground state is in some doubt; see the notes after the results.", "structure": {"cell": {"a": 7.811, "b": 10.13, "c": 11.032}, "sites": [["Np", "4a", 0, 0, 0.25], ["Zr", "8j", 0.1322, 0.3195, 0], ["F", "4d", 0.5, 0, 0], ["F", "8j", 0.1301, 0.7198, 0], ["F", "16k", 0.1031, 0.186, 0.1362], ["F", "16k", 0.2369, 0.0771, 0.3712]], "relaxed_in": "r²SCAN+U (U = 1 eV on Np)", "starting_structure": "a calculated one from the Alexandria database"}, "values": {"sites": {"Np": {"Vzz_1e21_V_per_m2": null}, "Zr": {"Vzz_1e21_V_per_m2": -6.55, "asymmetry": 0.38, "isotope": "91Zr", "quadrupole_coupling_size_MHz": 27.9, "highest_NQR_line_MHz": 8.14}, "F1": {"Vzz_1e21_V_per_m2": 10.1, "asymmetry": 0.5}, "F2": {"Vzz_1e21_V_per_m2": 9.98, "asymmetry": 0.08}, "F3": {"Vzz_1e21_V_per_m2": 6.96, "asymmetry": 0.5}, "F4": {"Vzz_1e21_V_per_m2": 6.66, "asymmetry": 0.38}}}, "ground_state": {"method": "r²SCAN+U", "program": "dft", "energy_above_hull_meV_per_atom": 20, "magnetic_order": "ferromagnetic", "kind_of_order_is_decided_in_this_method": false}, "notes_on_the_results": {"notes": ["In 10²¹ V/m², Vzz comes out as +25.5 (asymmetry 0.24) at Np. That isn't given as a value, since the f shell may be partly filled, and this calculation can't be relied on for which of its orbitals are filled.", "The gradients are those of the magnetic state, whose order, uneven filling of the orbitals or slight distortion can give a site a gradient or an asymmetry that the structure's symmetry forbids. Where it makes a site's atoms differ, the largest is given. Vzz runs from −6.55 to −6.30 at Zr. An NQR line leaves out the hyperfine field of that order, which would split it.", "The remaining notes are on the crystal's structure and ground state.", "The magnetic order is undecided, since the lowest states are too close to rank with confidence.", "An order of the f orbitals shifts atoms by up to 0.02 Å, which is averaged out in the structure that is given.", "The electrons with a U may settle in several states, and this is the lowest that a search found in this cell."]}, "run_times": {"this_property": ["r²SCAN+U single point with electric field gradients (28 atoms, 96 k-points, spin-polarised): 1.7 min on 16 vCPUs (Intel Xeon)."]}}